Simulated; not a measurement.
{"formula": "Nb3Ru4Cu", "space_group": "I4/mmm", "property": "electron–phonon coupling and superconductivity", "method": {"name": "Harmonic phonons and their coupling to the electrons by linear response in r²SCAN, without spin–orbit coupling, and then the isotropic Eliashberg equations, with an assumed μ* of 0.13, the conventional value (arXiv:cond-mat/9604124), which we take at the phonons' root mean square energy", "program": "dft", "known_error": "In our tests on 39 superconductors it gave 0.3 to 5.5 times the measured transition temperature, and typically 1.3 times, on 20 its λ was typically 1.5 times the value inferred from experiment, and a few metals that hardly superconduct, or don't, got transitions of up to 12 K."}, "notes": ["The mesh of phonons stands for a supercell 11 Å wide. The electrons' smearing of 0.4 eV, with which the phonons were calculated, can hide a weak charge-density wave. For the sums over the Fermi surface, the phonons and their coupling were interpolated onto a much denser mesh.", "Our own script gets the gap at 0 K, which is Δ and not 2Δ, from the isotropic transition by Mitrović's fit, the coherence length from that gap, and the penetration depth from λ and the plasma energy, as means over directions for a crystal without defects."], "caution": "Some of these results are doubtful; see the notes after them.", "structure": {"cell": {"a": 4.421, "c": 12.297}, "sites": [["Nb", "2a", 0, 0, 0], ["Nb", "4e", 0, 0, 0.2595], ["Ru", "8g", 0, 0.5, 0.1263], ["Cu", "2b", 0, 0, 0.5]], "relaxed_in": "r²SCAN", "starting_structure": "a guess, made by putting other elements into another crystal's structure, and relaxing or resizing it with learned potentials"}, "values": {"electron_phonon_coupling_lambda": 0.5, "lambda_by_the_element_that_moves": {"Nb": 0.19, "Ru": 0.24, "Cu": 0.06}, "three_lowest_branches_share_of_lambda_percent": 15, "most_strongly_coupled_share_of_the_zone_that_gives_half_of_lambda_percent": 28, "superconducting_temperature_K": 1.4, "superconducting_temperature_at_other_mu_star_K": {"0.10": 2.4, "0.16": 0.7}, "superconducting_temperature_anisotropic_K": 2.9, "superconducting_temperature_by_mcmillans_formula_K": 1.5, "superconducting_temperature_by_allen_and_dynes_formula_K": 1.6, "superconducting_gap_meV": 0.21, "gap_spread_percent": 100, "london_penetration_depth_nm": 87, "coherence_length_nm": 230, "sommerfeld_coefficient_with_phonon_enhancement_mJ_per_K2_per_mol_of_formula_units": 10, "states_of_both_spins_at_fermi_level_per_eV_per_atom": 0.37, "plasma_energy_eV": 2.8, "root_mean_square_fermi_speed_1e6_m_per_s": 0.35, "coupling_weighted_logarithmic_mean_phonon_energy_meV": 19, "coupling_weighted_root_mean_square_phonon_energy_meV": 21, "lambda_times_mean_square_phonon_energy_meV2": 220, "phonon_energy_below_which_half_of_lambda_lies_meV": 19, "highest_phonon_energy_meV": 36}, "ground_state": {"method": "r²SCAN", "program": "dft", "energy_above_hull_meV_per_atom": 0, "magnetic_order": "none"}, "notes_on_the_results": {"notes": ["The density of states is averaged over much less than 0.1 eV, and a mean over that range differs from it.", "The anisotropic transition temperature is from equations that let the gap vary over the Fermi surface, and follow the density of states away from the Fermi level. At a quarter of that temperature, the middle 90% of the states at the Fermi level have gaps of 0.09 to 0.49 meV, a spread of 104% of their mean.", "With an eighth of the points on the mesh for the Fermi surface, λ comes out within 1%, and the transition within 0.1 K. The full mesh's density of states is within 3% of the converged one. The phonons' own mesh wasn't refined. The phonons were calculated directly at none of the wavevectors that would double the primitive cell, so an instability there could be missed."]}, "run_times": {"this_property": ["r²SCAN single point, 2 runs (8 atoms): 6 s (75 k-points) and 18 s (800 k-points) on 4 vCPUs (Intel Xeon).", "r²SCAN relaxation (8 atoms, 288 k-points, 2 steps): 12 s on 4 vCPUs (Intel Xeon).", "r²SCAN DFPT electron–phonon coupling with its ground state, Boltzmann resistivity and Eliashberg equations (8 atoms, 243 k-points, 9-point q-mesh, 4,608-point fine k- and q-mesh): 23 min on 60 vCPUs (Intel Xeon).", "Together these used 23 vCPU-hours."]}}